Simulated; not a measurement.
{"step": "Si2Cl6* → 2 SiCl3*", "covered_by": "iPr-dad*, 1 in the cell, or 0.7 a nm²", "abbreviations": {"iPr-dad": "1,4-diisopropyl-1,4-diazabutadiene, C8H16N2"}, "face": "CoSi₂(111)", "about": "Part of a network of reactions for the thermal atomic layer deposition of CoSi2 on itself. The slab was cut from the crystal at rev-vdW-DF2's lattice (a = 5.349 Å), and is 10.7 Å thick, with its lowest 50% of atoms held and Si outermost. In rev-vdW-DF2 it had the lowest surface energy of 18 endings of 9 low-index faces that aren't polar, each in its smallest cell, at chemical potentials midway between those of the film's equilibria with its two neighbouring solids. In rev-vdW-DF2's tests of this slab with Cl, CO and an adatom, a finer k-mesh than the energies' moved an energy of adsorption by up to 0.02 eV (1.6%), a wider cell (where the site was the same) by 0.01 eV (1.2%), and more held layers by 0.09 eV (7.5%), where the percentages are of those energies' mean size.", "method": "Plane-wave PAW DFT in our DFT code. rev-vdW-DF2 made the structures and vibrations, from starts that learned potentials proposed, and r²SCAN+rVV10, optB88-vdW and RPBE are single points on those structures. optB88-vdW is close kin to rev-vdW-DF2, so their agreement shows little. RPBE has no dispersion, so it binds large fragments too weakly, to the slab and to each other. A star marks what is adsorbed. Energies are electronic, with no zero-point energy unless they say so. PET-MAD ran with D3 dispersion. The slab is Co48Si96, with its lowest 72 atoms held, in a cell of 1.49 nm² by 30 Å, with a dipole correction. Its k-mesh is 2×2 shifted for structures and 3×3 shifted for energies, which are extrapolated from a Gaussian smearing of 0.2 eV. Each energy had a search for lower electronic states. rev-vdW-DF2's also tested for a magnet, and the other methods have spin only where it found one. In a bond or a structure the slab's atoms are marked (s) and the layer's (l), and z is from the slab's highest atom under the layer alone. Atoms count as bonded within 1.22 times the sum of their covalent radii plus 0.1 Å, and hollows of different stacking aren't told apart. Wavenumbers are with the slab held still, so by the reduced mass the stretch of a bond to one of its atoms is too low, by up to about half where that atom is much the lighter. The layer is held still too, so the stretch of a heavy atom's bond to one of its light atoms can be several times too low. The layer's copies are spectators, and whatever the equation names is added to them. Every structure has that same count, which stay whole on the slab but are arranged anew, and its energy is taken against the layer alone, as its own search arranged it, which needn't be the lowest way. What is added can squeeze the spectators into the rest of a small cell, which can cost more than on a wide face at this coverage. Only a metal atom that is added, bare or in a complex, may bond to spectators, and not if one of its ligands is their like. Any other bond to one counts as another species, and so as another step. Whether such a layer would form, or last at a process's temperature, isn't tested here. Each reactant and product is at its lowest found, in a cell of its own with the whole layer. But Si2Cl6* was sought by landing the free molecule, so a lower form may lie behind a barrier. A path may pass through such a form, and the values still count from the given one.", "the_layer_alone_in_rev-vdW-DF2": {"copies_by_their_bonds": {"N to 1 Co and 1 Si (×2)": 1}}, "search": "The learned potential PET-MAD began 36 scans and 80 guesses with the bonds half made, and refined the lowest. DFT tried 2 of its lowest paths, and a lower one may exist. Moves between sites, of the spectators too, are taken to be faster than the step.", "known_errors": ["Against 15 barriers of small molecules on Ru, Rh, Ir and NiAl, derived from measurements (three are those of functionals that match molecular beams, one of them RPBE), the mean absolute error was 0.41 eV (46% of the mean size) in rev-vdW-DF2, 0.50 (55%) in r²SCAN+rVV10, 0.35 (39%) in optB88-vdW and 0.16 (18%) in RPBE. On average rev-vdW-DF2 put the 7 from the gas 0.56 eV (77%) too low, the 5 splittings on the surface 0.29 eV (31%) too low and the 3 recombinations 0.28 eV (22%) too high. In rev-vdW-DF2, 29 differences between them of over 0.2 eV (0.87 on average) were 58% off, and 86% had the right sign. So rev-vdW-DF2 missed our pass mark (0.2 eV and 25%, with differences under 50% off and 85% right in sign). RPBE met it. Trends between faces are barely tested. No measured case had a halogen, a precursor or a large ligand, or was on Mo or a silicide.", "That check is of clean faces. Among spectators only two values were checked, water's binding among O on Ru and CO's barrier to burning among O on Rh (with 0.44 of a layer, against the measured 0.5), and the mean absolute error was 0.18 eV (20% of the mean size) in rev-vdW-DF2, 0.33 (37%) in r²SCAN+rVV10, 0.18 (21%) in optB88-vdW and 0.27 (30%) in RPBE. These are too few for a pass.", "A lower arrangement may exist. A fragment that is no step's reactant has seldom had such a start.", "Of 161 random states and tops on covered faces, a search twice as long from another seed found one lower by over 0.1 eV for 29 (18%), by 1.12 eV at most, and only a higher one for 25. It found one for 1 of the 2 that had none.", "In 14 random cases with no spin in the narrower cells, VASP's r²SCAN+rVV10 gave the saddles' heights over their two ends within 0.008 eV of this program's on average (1.0% of their mean size), and 0.04 eV at worst."], "outcome": "On the lowest proposed path DFT couldn't converge this step's saddle, so the barrier is only an estimate, which may be too high or too low. The top is no stationary point: DFT relaxed it with its reacting coordinates held where PET-MAD's path was highest, and with springs on any other bond within the adsorbate that was about to part. Its distances from the slab were held too, as a first relaxation slid away from that point or was otherwise unsound. ", "in_rev-vdW-DF2": {"apart": {"Si2Cl6*": "it lies clear of the slab"}, "at_the_top": {"bonds_to_the_slab_Å": {"Cl4–Si(s)": [2.46], "Si5–Si(s)": [2.43], "Cl8–Si(s)": [2.36]}, "own_bonds_Å": {"Cl1–Si2": 2.12, "Si2–Cl3": 2.12, "Si2–Cl4": 2.29, "Si5–Cl6": 2.11, "Si5–Cl7": 2.1, "Si5–Cl8": 2.34}, "bader_charge_e": -1.07, "bader_charges_e": {"Cl1": -0.73, "Si2": 1.57, "Cl3": -0.72, "Cl4": -0.67, "Si5": 1.58, "Cl6": -0.7, "Cl7": -0.72, "Cl8": -0.68}, "work_function_eV": {"the_layer_alone": 4.18, "with_it": 5.02}, "wavenumbers_cm-1": "85i 27 36 46 62 70 74 88 97 113 116 122 146 157 173 197 208 232 261 313 441 459 470 490", "to_the_nearest_spectators_Å": ["Cl8–H(l) 2.43"]}}, "notes": ["Some of the clean face's values are from a cell of another width.", "The clean face's top is no saddle.", "In RPBE the reactant lies above the free molecule at this structure, so barriers and rates from that state mean little there."], "run_times": ["a search for a fragment's layers with the learned potential PET-MAD (274 atoms): 5,647 s on 16 vCPUs (AMD EPYC).", "anneals by molecular dynamics, and relaxations with a learned potential, and not DFT (170 atoms): 119 s on one shared H100.", "relaxations with a learned potential, and not DFT (170 atoms): 2 s on one shared H100.", "rev-vdW-DF2 relaxation of a slab in our DFT code, 5 runs (170 atoms): 358 to 687 s each on 16 vCPUs (AMD EPYC).", "rev-vdW-DF2 single point on a slab in our DFT code, with a search for lower electronic states, 4 runs (170 to 178 atoms): 105 to 1,217 s each on 16 vCPUs (AMD EPYC, Intel Xeon).", "a search for a fragment's poses with the learned potential PET-MAD (152 atoms): 1,192 s on 16 vCPUs (Intel Xeon).", "a search for a step's saddles with the learned potential PET-MAD, 2 runs (152 to 178 atoms): 6,451 to 8,271 s each on 16 vCPUs (AMD EPYC).", "a search for a fragment's poses among spectators with the learned potential PET-MAD (178 atoms): 585 s on 16 vCPUs (AMD EPYC).", "rev-vdW-DF2 search for a saddle and its ends in our DFT code, with the learned potential PET-MAD choosing the steps (178 atoms): 13,379 s on 16 vCPUs (Intel Xeon).", "r²SCAN+rVV10 single point on a slab in our DFT code, with a search for lower electronic states, 2 runs (170 to 178 atoms): 313 to 736 s each on 16 vCPUs (AMD EPYC, Intel Xeon).", "optB88-vdW single point on a slab in our DFT code, with a search for lower electronic states, 2 runs (170 to 178 atoms): 194 to 367 s each on 16 vCPUs (Intel Xeon).", "RPBE single point on a slab in our DFT code, with a search for lower electronic states, 2 runs (170 to 178 atoms): 94 to 198 s each on 16 vCPUs (AMD EPYC, Intel Xeon).", "rev-vdW-DF2 relaxation of a held top in our DFT code, with the learned potential PET-MAD choosing the steps (178 atoms): 204 s on 16 vCPUs (Intel Xeon).", "rev-vdW-DF2 force constants of an adsorbate by finite differences in our DFT code, 2 runs (178 atoms): 652 to 1,497 s each on 16 vCPUs (AMD EPYC, Intel Xeon)."]}